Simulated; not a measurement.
{"series": "Ions by the loss of F from fluorinated alcohols, in the gas", "what_changes": "the fluoroalkyl group", "about": "These values are gathered from the members' own records, and the series may have further members that aren't given here. A pair of members is compared in the methods that have both. The methods disagree on it if two put it in opposite orders, each by more than any stated margin, and it's otherwise too close to tell if one is within that margin. Signs are counted likewise. A percentage is null where the mean size is within the margin. Agreement between methods doesn't show that they're right.", "quantities": [{"quantity": "the threshold at 0 K of dissociative attachment, with the electron on what is lost, in eV", "methods_and_checks": ["A threshold is the least energy that an electron has to bring for the parts at rest, with no barrier or resonance calculated, and a negative one means that the step gives out energy. Single points in PySCF, in a triple-zeta basis with diffuse functions (quadruple zeta for CCSD(T)), on ωB97X-D3(BJ) structures, with a shared spin–orbit shift and, unless the value is vertical, zero-point energy. A member may never have been made. Each ion has the lowest form that any start reached. Other isomers weren't searched for, and may lie lower. Thresholds of attachment aren't checked against measurements."], "members": [{"member": "e⁻ + CF3OH → CF2OH + F⁻", "ωB97M-V": 2.17, "PBE0-D3(BJ)": 2.08, "r²SCAN-D4": 2.02, "B2GP-PLYP-D3(BJ)": 1.98, "CCSD(T)": 2.12}, {"member": "e⁻ + CF3CH2OH → CF2CH2OH + F⁻", "ωB97M-V": 2.12, "PBE0-D3(BJ)": 2.04, "r²SCAN-D4": 1.98, "B2GP-PLYP-D3(BJ)": 1.96, "CCSD(T)": 2.1}, {"member": "e⁻ + C2F5CH2OH → CF3CFCH2OH + F⁻", "ωB97M-V": 1.73, "PBE0-D3(BJ)": 1.64, "r²SCAN-D4": 1.59, "B2GP-PLYP-D3(BJ)": 1.59, "CCSD(T)": 1.73}, {"member": "e⁻ + (CF3)2CHOH → CF3CH(CF2)OH + F⁻", "ωB97M-V": 2.03, "PBE0-D3(BJ)": 1.94, "r²SCAN-D4": 1.89, "B2GP-PLYP-D3(BJ)": 1.86, "CCSD(T)": 2.0}], "agreement": {"margin": 0.05, "all methods": {"on_each_member's_sign": {"agree": 4, "disagree": 0}, "on_each_pair's_order": {"agree": 5, "disagree": 0, "too_close_to_tell": 1}}, "PBE0-D3(BJ) against ωB97M-V": {"on_each_member's_sign": {"agree": 4, "disagree": 0}, "on_each_pair's_order": {"agree": 5, "disagree": 0, "too_close_to_tell": 1}, "mean_difference": -0.0875, "mean_absolute_difference_as_percent_of_the_mean_size": 4.3, "mean_absolute_difference_in_changes_between_members_as_percent_of_their_mean_size": 2.1}, "r²SCAN-D4 against ωB97M-V": {"on_each_member's_sign": {"agree": 4, "disagree": 0}, "on_each_pair's_order": {"agree": 5, "disagree": 0, "too_close_to_tell": 1}, "mean_difference": -0.142, "mean_absolute_difference_as_percent_of_the_mean_size": 7.1, "mean_absolute_difference_in_changes_between_members_as_percent_of_their_mean_size": 2.1}, "B2GP-PLYP-D3(BJ) against ωB97M-V": {"on_each_member's_sign": {"agree": 4, "disagree": 0}, "on_each_pair's_order": {"agree": 5, "disagree": 0, "too_close_to_tell": 1}, "mean_difference": -0.165, "mean_absolute_difference_as_percent_of_the_mean_size": 8.2, "mean_absolute_difference_in_changes_between_members_as_percent_of_their_mean_size": 11.3}, "CCSD(T) against ωB97M-V": {"on_each_member's_sign": {"agree": 4, "disagree": 0}, "on_each_pair's_order": {"agree": 5, "disagree": 0, "too_close_to_tell": 1}, "mean_difference": -0.025, "mean_absolute_difference_as_percent_of_the_mean_size": 1.2, "mean_absolute_difference_in_changes_between_members_as_percent_of_their_mean_size": 11.3}}}, {"quantity": "the threshold at 0 K of dissociative ionisation, in eV", "methods_and_checks": ["A threshold is the least energy that an electron has to bring for the parts at rest, with no barrier or resonance calculated, and a negative one means that the step gives out energy. Single points in PySCF, in a triple-zeta basis with diffuse functions (quadruple zeta for CCSD(T)), on ωB97X-D3(BJ) structures, with a shared spin–orbit shift and, unless the value is vertical, zero-point energy. A member may never have been made. Each ion has the lowest form that any start reached. Other isomers weren't searched for, and may lie lower. The check that follows covers only the members that are marked as within it. On 16 measured thresholds of dissociative ionisation (of halomethanes, three hydrides and three carbonyls), ωB97M-V is off by a mean of 0.25 eV (2.1%), which passes the limit of 3% that was set beforehand, as do its trends."], "members": [{"member": "e⁻ + CF3OH → CF2OH⁺ + F + 2 e⁻", "note": "It's within the check.", "ωB97M-V": 13.18, "PBE0-D3(BJ)": 13.13, "r²SCAN-D4": 13.17, "B2GP-PLYP-D3(BJ)": 13.15, "CCSD(T)": 13.27}, {"member": "e⁻ + CF3CH2OH → CF2CH2OH⁺ + F + 2 e⁻", "note": "It's within the check.", "ωB97M-V": 13.2, "PBE0-D3(BJ)": 13.13, "r²SCAN-D4": 13.16, "B2GP-PLYP-D3(BJ)": 13.2, "CCSD(T)": 13.34}, {"member": "e⁻ + C2F5CH2OH → CF3CFCH2OH⁺ (rearranged) + F + 2 e⁻", "note": "CF3CFCH2OH⁺ has 1 new O–C contact at a bonding distance (1.53 Å). So this value isn't comparable with an intact ion's.", "ωB97M-V": 13.29, "PBE0-D3(BJ)": 13.2, "r²SCAN-D4": 13.25, "B2GP-PLYP-D3(BJ)": 13.29, "CCSD(T)": 13.36}, {"member": "e⁻ + (CF3)2CHOH → CF3CH(CF2)OH⁺ + F + 2 e⁻", "note": "It's within the check.", "ωB97M-V": 13.59, "PBE0-D3(BJ)": 13.5, "r²SCAN-D4": 13.52, "B2GP-PLYP-D3(BJ)": 13.58, "CCSD(T)": 13.72}], "agreement": {"margin": 0.05, "all methods": {"on_each_member's_sign": {"agree": 4, "disagree": 0}, "on_each_pair's_order": {"agree": 4, "disagree": 0, "too_close_to_tell": 2}}, "PBE0-D3(BJ) against ωB97M-V": {"on_each_member's_sign": {"agree": 4, "disagree": 0}, "on_each_pair's_order": {"agree": 5, "disagree": 0, "too_close_to_tell": 1}, "mean_difference": -0.075, "mean_absolute_difference_as_percent_of_the_mean_size": 0.6, "mean_absolute_difference_in_changes_between_members_as_percent_of_their_mean_size": 10.6}, "r²SCAN-D4 against ωB97M-V": {"on_each_member's_sign": {"agree": 4, "disagree": 0}, "on_each_pair's_order": {"agree": 5, "disagree": 0, "too_close_to_tell": 1}, "mean_difference": -0.04, "mean_absolute_difference_as_percent_of_the_mean_size": 0.3, "mean_absolute_difference_in_changes_between_members_as_percent_of_their_mean_size": 13.6}, "B2GP-PLYP-D3(BJ) against ωB97M-V": {"on_each_member's_sign": {"agree": 4, "disagree": 0}, "on_each_pair's_order": {"agree": 5, "disagree": 0, "too_close_to_tell": 1}, "mean_difference": -0.01, "mean_absolute_difference_as_percent_of_the_mean_size": 0.1, "mean_absolute_difference_in_changes_between_members_as_percent_of_their_mean_size": 7.6}, "CCSD(T) against ωB97M-V": {"on_each_member's_sign": {"agree": 4, "disagree": 0}, "on_each_pair's_order": {"agree": 4, "disagree": 0, "too_close_to_tell": 2}, "mean_difference": 0.108, "mean_absolute_difference_as_percent_of_the_mean_size": 0.8, "mean_absolute_difference_in_changes_between_members_as_percent_of_their_mean_size": 18.9}}}, {"quantity": "the threshold at 0 K of dissociative attachment, with the electron on what remains, in eV", "methods_and_checks": ["A threshold is the least energy that an electron has to bring for the parts at rest, with no barrier or resonance calculated, and a negative one means that the step gives out energy. Single points in PySCF, in a triple-zeta basis with diffuse functions (quadruple zeta for CCSD(T)), on ωB97X-D3(BJ) structures, with a shared spin–orbit shift and, unless the value is vertical, zero-point energy. A member may never have been made. Each ion has the lowest form that any start reached. Other isomers weren't searched for, and may lie lower. Thresholds of attachment aren't checked against measurements."], "members": [{"member": "e⁻ + CF3OH → CF2OH⁻ + F", "ωB97M-V": 4.1, "PBE0-D3(BJ)": 4.21, "r²SCAN-D4": 4.19, "B2GP-PLYP-D3(BJ)": 4.09, "CCSD(T)": 4.11}, {"member": "e⁻ + CF3CH2OH → CF2CH2OH⁻ + F", "ωB97M-V": 4.22, "PBE0-D3(BJ)": 4.28, "r²SCAN-D4": 4.29, "B2GP-PLYP-D3(BJ)": 4.22, "CCSD(T)": 4.23}, {"member": "e⁻ + C2F5CH2OH → CF3CFCH2OH⁻ + F", "ωB97M-V": 3.16, "PBE0-D3(BJ)": 3.18, "r²SCAN-D4": 3.2, "B2GP-PLYP-D3(BJ)": 3.14, "CCSD(T)": 3.19}, {"member": "e⁻ + (CF3)2CHOH → CF3CH(CF2)OH⁻ + F", "ωB97M-V": 3.62, "PBE0-D3(BJ)": 3.74, "r²SCAN-D4": 3.74, "B2GP-PLYP-D3(BJ)": 3.62, "CCSD(T)": 3.63}], "agreement": {"margin": 0.05, "all methods": {"on_each_member's_sign": {"agree": 4, "disagree": 0}, "on_each_pair's_order": {"agree": 6, "disagree": 0}}, "PBE0-D3(BJ) against ωB97M-V": {"on_each_member's_sign": {"agree": 4, "disagree": 0}, "on_each_pair's_order": {"agree": 6, "disagree": 0}, "mean_difference": 0.0775, "mean_absolute_difference_as_percent_of_the_mean_size": 2.1, "mean_absolute_difference_in_changes_between_members_as_percent_of_their_mean_size": 9.6}, "r²SCAN-D4 against ωB97M-V": {"on_each_member's_sign": {"agree": 4, "disagree": 0}, "on_each_pair's_order": {"agree": 6, "disagree": 0}, "mean_difference": 0.08, "mean_absolute_difference_as_percent_of_the_mean_size": 2.1, "mean_absolute_difference_in_changes_between_members_as_percent_of_their_mean_size": 7.1}, "B2GP-PLYP-D3(BJ) against ωB97M-V": {"on_each_member's_sign": {"agree": 4, "disagree": 0}, "on_each_pair's_order": {"agree": 6, "disagree": 0}, "mean_difference": -0.0075, "mean_absolute_difference_as_percent_of_the_mean_size": 0.2, "mean_absolute_difference_in_changes_between_members_as_percent_of_their_mean_size": 1.9}, "CCSD(T) against ωB97M-V": {"on_each_member's_sign": {"agree": 4, "disagree": 0}, "on_each_pair's_order": {"agree": 6, "disagree": 0}, "mean_difference": 0.015, "mean_absolute_difference_as_percent_of_the_mean_size": 0.4, "mean_absolute_difference_in_changes_between_members_as_percent_of_their_mean_size": 1.6}}}]}